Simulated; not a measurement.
{"formula": "SrVF6", "space_group": "P-1", "property": "lattice thermal conductivity", "of": {"temperature_K": 300}, "method": {"name": "the phonons' Boltzmann equation with three-phonon, four-phonon and isotope scattering but none by spins, and wave-like tunnelling between branches, on forces from r²SCAN+U", "program": "The DFT code, phono3py 4.13 and FourPhonon 1.3, with our own scripts for the force constants", "known_error": "In our tests near 300 K, some in PBEsol, crystals that were too anharmonic for this method or had imaginary modes came out at 0.3 to 4 times the measured value."}, "notes": ["The crystal is taken as perfectly ordered, and any mixing of its elements on one kind of site, as in a solid solution, would usually lower the conductivity, and greatly if their masses differ widely.", "The forces are those of the ferromagnetic state that was calculated, at 0 K. Heat that the spins carry is left out, and so is their scattering of phonons. That scattering would lower the lattice's part, above all where the spins are disordered. In our test at 300 K, MnF₂, MnO and MnTe, and NiO and Fe₂O₃ with a U, came out at 0.7 to 1.4 times their measured conductivities, but Cr₂O₃ at 3.4 times.", "An element's sites are numbered in the order in which the structure lists them.", "Wavevectors q are in the reciprocal axes of the conventional cell.", "The remaining notes are on the crystal's structure and ground state.", "In our tests on five chlorides and bromides, the gap in r²SCAN with a U was up to 1.5 eV too narrow. We have tested no fluoride, whose gap may be several eV too narrow.", "r²SCAN+U can choose the wrong magnetic order, or give one to a crystal that really has none.", "A U can give moments to a compound with one d electron that really has none, as it does the metal SrVO₃, and VO₂, whose ions really pair.", "With a U, an order of the d orbitals can distort a crystal far more than it really does."], "caution": "Some of these results are doubtful; see the notes after them.", "structure": {"cell": {"a": 4.626, "b": 4.646, "c": 4.819, "alpha": 98.12, "beta": 98.09, "gamma": 98.47}, "sites": [["Sr", "1a", 0, 0, 0], ["V", "1h", 0.5, 0.5, 0.5], ["F", "2i", 0.1886, 0.2582, 0.5767], ["F", "2i", 0.2504, 0.5717, 0.1878], ["F", "2i", 0.4251, 0.8165, 0.747]], "relaxed_in": "r²SCAN+U (U = 1 eV on V)", "starting_structure": "a calculated one, made by putting other elements into a structure from the Materials Project or the Crystallography Open Database and relaxing it with the learned potential PET-OMat"}, "values": {"conductivity_W_per_m_K": null}, "ground_state": {"method": "r²SCAN+U", "program": "dft", "energy_above_hull_meV_per_atom": 0, "magnetic_order": "ferromagnetic", "kind_of_order_is_decided_in_this_method": false}, "notes_on_the_results": {"notes": ["The conductivity isn't settled, since at 300 K the calculated widths of its phonons are on average 21.9% of their frequencies, counting none as over 100%, and we trust this perturbation theory only up to 8%. Without four-phonon scattering, whose calculated rates are unsure once they are so high, the mean width would be 13.6%. The fitted force constants give no imaginary phonon.", "The solution itself came to 1.00 W/(m K), as a mean over directions. That and the figures below may be far off, and count as no values. In our tests, crystals that were too anharmonic mostly came out at 0.4 to 0.9 times their measured conductivities, but CuI at 4 times. The force constants were fitted to the forces in 178 randomly displaced supercells, with Born charges found by perturbation theory with PBEsol+U, on the crystal as relaxed in that, with a U of 2.4 eV on V.", "By direction, the solution came to 1.05 W/(m K) along a, 1.03 along b and 0.92 along c.", "The heat capacity is 2.77 MJ/(m³ K). In displacements as large as classical thermal motion's, the cubic forces are 18% of the harmonic ones. The strongest bonds set that figure, which says little of a loosely held atom. Over all the modes, most of which carry little heat, the phonons' widths are on average 21.9% of their frequencies, and would be 13.6% without four-phonon scattering. Four-phonon collisions make 28% of the scattering of those that carry the heat.", "Half of the heat is carried by phonons below 111 cm⁻¹, and nine tenths below 564, in a spectrum that reaches 720 and whose widest gap runs from 499 to 544. Half is carried by free paths of over 0.49 nm, in modes that hold 8.2% of the heat capacity. Half is carried by phonons that are faster than 2.1 km/s, and half by those that live longer than 0.27 ps. These medians follow whichever modes still carry the heat, so more scattering can raise them.", "By frequency, in steps of 100 cm⁻¹ from zero, the shares of the heat are 47, 19, 11, 4, 8, 6 and 6%. By branch, counted from the lowest at each wavevector, the first 6 carry 11, 17, 15, 4, 3 and 3%, and the other 18 together 47%.", "These are the 8 modes with the largest shares of the heat on this mesh of 1,331 wavevectors, each with its number of equivalent wavevectors, its frequency, speed and lifetime, and their joint share: branch 3 at q = (0, 0, 1/11), ×2, 24 cm⁻¹, 4.2 km/s, 4.0 ps, 1.8%; branch 3 at q = (1/11, 0, 0), ×2, 31 cm⁻¹, 4.5 km/s, 2.6 ps, 1.4%; branch 3 at q = (0, 1/11, 0), ×2, 31 cm⁻¹, 4.6 km/s, 1.9 ps, 1.0%; branch 3 at q = (1/11, 0, −1/11), ×2, 38 cm⁻¹, 4.3 km/s, 2.2 ps, 1.0%; branch 2 at q = (0, 1/11, 0), ×2, 18 cm⁻¹, 2.8 km/s, 4.9 ps, 1.0%; branch 2 at q = (0, 0, 1/11), ×2, 19 cm⁻¹, 3.0 km/s, 4.1 ps, 1.0%; branch 2 at q = (1/11, 0, 0), ×2, 20 cm⁻¹, 3.0 km/s, 3.3 ps, 0.8%; branch 3 at q = (1/11, −1/11, 0), ×2, 40 cm⁻¹, 4.4 km/s, 1.6 ps, 0.8%. The modes nearest Γ also stand for the longer waves that the mesh misses, so their shares, and those of the lowest frequencies, depend on the mesh. The four-phonon rates are sampled at random, so the lifetime and share of a mode that is scattered mostly that way can be far off.", "It would be 22% higher without four-phonon scattering, the same with one isotope of each element, and the same by relaxation times, which treat every collision as resisting the flow. Tunnelling between modes gives 56% of it, or 0.56 W/(m K), which is left out of the shares of the heat above. Our own correction for the longest sound waves, which phono3py's mesh samples poorly, gives 3% of the conductivity. In grains of 100 nm, whose walls scatter every phonon, it is 0.99 W/(m K), or 99% as much. That includes 0.56 W/(m K) of tunnelling, which was calculated again with the walls' scattering added to the modes' widths. Of the heat in those grains, tunnelling aside, half is carried below 114 cm⁻¹ and nine tenths below 566, and the lowest three branches carry 41%. With tunnelling, the conductivity within such a grain is 1.04 W/(m K) along a, 1.02 along b and 0.91 along c. Tunnelling isn't calculated again for the mean values without four-phonon scattering and with one isotope of each element, but is held at 0.56 W/(m K).", "By the fitted force constants, the lowest optical mode at Γ is 65 cm⁻¹, with 100% of its kinetic energy on F (36% on F1 and 35% on F3); and the lowest mode of the waves that double the cell, at q = (1/2, 0, 1/2), is 36 cm⁻¹, with 100% of its kinetic energy on F (52% on F1 and 30% on F3). Under 40 cm⁻¹ the fit can be off by tens of cm⁻¹, and can hide a weak instability. A mode can be low because its atoms are heavy, so these shares needn't show which atom is held most loosely.", "At 300 K its phonons are strongly damped. Heat then also shifts their frequencies, which is left out, and can change the value by a third or more.", "A separate calculation of its harmonic spectrum, by frozen waves, found no imaginary mode at its own wavevectors.", "The remaining notes are on the crystal's structure and ground state.", "The crystal's relaxation moved far from the starting structure.", "The crystal's relaxation began in space group R-3 with 8 atoms in the primitive cell, and didn't keep that symmetry.", "The magnetic order is undecided, since the lowest states are too close to rank with confidence.", "The gap depends on the order: in r²SCAN+U and on the same k-points, another state, with opposed spins and no net moment, has a gap that is 0.11 eV wider."]}, "run_times": {"this_property": ["Drawing of randomly displaced supercells: 2 s on 4 vCPUs (AMD EPYC).", "r²SCAN+U single point, 162 runs (spin-polarised): from 13 s (24 atoms, 24 k-points) to 92 s (40 atoms, 12 k-points) on 16 vCPUs (AMD EPYC), summing to 93 min.", "r²SCAN+U single point, 20 runs (24 atoms, 18 k-points, spin-polarised): 29 s to 2.0 min each on 4 vCPUs (AMD EPYC), summing to 16 min.", "PBEsol+U single point, 4 runs (8 atoms, spin-polarised): from 6 s (54 k-points, light settings) to 16 s (120 k-points) on 4 vCPUs (AMD EPYC), summing to 40 s.", "PBEsol+U search for the lowest filling of the orbitals, 2 runs (8 atoms, 36 k-points, spin-polarised, light settings): 6 to 34 s each on 4 vCPUs (AMD EPYC).", "PBEsol+U relaxation, 2 runs (8 atoms, spin-polarised): 18 s (120 k-points, 9 steps) and 18 s (420 k-points, 2 steps) on 16 vCPUs (AMD EPYC).", "PBEsol+U single point with band energies, 3 runs (8 atoms, 420 k-points, spin-polarised): from 11 s (bands at 15 k-points) to 14 s (bands at 344 k-points) on 16 vCPUs (AMD EPYC), summing to 37 s.", "PBEsol+U DFPT permittivity and Born charges with their ground state (8 atoms, 250 k-points, further k-points of its own for the field's response, spin-polarised): 2.2 min on 16 vCPUs (AMD EPYC).", "phono3py and FourPhonon, phonon Boltzmann transport with three-phonon scattering and randomly sampled four-phonon processes, after a fit of force constants to given forces (8 atoms, 1,331 three-phonon q-points): 7.7 min on 16 vCPUs (AMD EPYC).", "Together these used 29 vCPU-hours."]}}